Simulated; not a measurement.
{"material": "amorphous Al₀.₉Ga₀.₁O₁.₀₉N₀.₂₇ on GaN", "family": "amorphous insulators on GaN and silicon carbide", "design": {"channel": "GaN", "host": "Al", "guest": "Ga", "share": 0.1, "nitrogen": 0.2}, "what": "one cell of amorphous Al₀.₉Ga₀.₁O₁.₀₉N₀.₂₇", "formula": "Al47Ga5N14O57", "method": "Quenched from the melt with the learned potential PET-MAD, which also gave the vibrations, and relaxed with its cell in r²SCAN (our DFT code). The gap with vibrations is from one snapshot, so its difference from the gap at rest is noisy. A gap is at Γ. It passes over one filled level for every 20 anions, and up to as many empty ones that are spread over fewer than ten atoms. The optical permittivity is from r²SCAN in VASP.", "check_against_measurements": {"summary": "Barriers for holes were compared with 18 photoemission values from three groups, mostly of simple oxides on GaN. A change of insulator within one group's values was 0.63 eV off, against 1.03 eV for predicting no change, but among the metal oxides alone it was hardly better than predicting no change. Barriers for electrons failed the same check (1.6 eV off, no better than no change), and oxynitrides, the interface's own dipole and the other properties are unchecked.", "properties": {"barrier for holes": {"bar": "missed, with an error in a change of 0.63 eV, where 0.5 was allowed and predicting no change gives 1.03", "least_change_taken_as_resolved": "0.65 eV"}}, "failed": {"barrier for electrons": "an error in a change of 1.63 eV, against a bar of 0.50 and 1.60 for predicting no change"}}, "known_limit": "Against 12 measured cases on GaN and SiC, ten of this method's conduction edges were within about 0.8 eV, as often high as low. MgO's was about 3 eV too low, and that of an oxide of Al and Ti 1.5 eV too high. So a change in the barrier for electrons between insulators was no better than predicting none.", "caveats": ["By our own rule, a cell is partly crystallised if its cations' strongest Bragg peak is over half a perfect crystal's. Glassy ones have 0.15 to 0.4 of it, and some lie between.", "The hybrid's gaps of these glasses can miss those of real films by about 2 eV either way. Silica's is 9.9 eV against a measured 8.9 (Afanas'ev and Stesmans, 2000), and MgO's barriers on GaN are 2.3 eV for holes and 0.1 for electrons, against a measured 1.2 and 2.8 (Supardan and colleagues, 2019)."], "quench_ps": 13.8, "partly_crystallised": false, "gap_ev": {"r2scan": 3.746, "hse06": 4.712, "dielectric_dependent_pbe0": 6.065, "dielectric_dependent_pbe0_with_vibrations": 5.734}, "cations": {"Al": {"anions_around": 4.319, "median_bond_angstrom": 1.82}, "Ga": {"anions_around": 4.4, "median_bond_angstrom": 1.915}}, "largest_force_left_ev_angstrom": 0.134, "structure_from_learned_potential": {"lattice_angstrom": [[11.146, 0.0, 0.0], [0.0, 11.146, 0.0], [0.0, 0.0, 11.146]], "sites_fractional": [["Ga", 0.9177, 0.7808, 0.1571], ["O", 0.7662, 0.988, 0.4595], ["N", 0.7024, 0.612, 0.8442], ["O", 0.2744, 0.6464, 0.0868], ["O", 0.7066, 0.1864, 0.949], ["O", 0.8393, 0.1367, 0.3159], ["O", 0.5163, 0.7751, 0.0532], ["Al", 0.0469, 0.2252, 0.4771], ["N", 0.2861, 0.4911, 0.5152], ["Ga", 0.6552, 0.435, 0.187], ["O", 0.5475, 0.5064, 0.0729], ["N", 0.3782, 0.9738, 0.6924], ["N", 0.3031, 0.8906, 0.917], ["N", 0.1345, 0.0794, 0.7322], ["Al", 0.8168, 0.7093, 0.7789], ["O", 0.4117, 0.6039, 0.9033], ["Al", 0.7816, 0.6244, 0.9833], ["Al", 0.2773, 0.0299, 0.8127], ["Ga", 0.1443, 0.8496, 0.9716], ["Al", 0.136, 0.4814, 0.5899], ["O", 0.1022, 0.0162, 0.9877], ["Al", 0.4847, 0.0907, 0.6471], ["Al", 0.7346, 0.415, 0.4118], ["Al", 0.0323, 0.9581, 0.3439], ["Al", 0.3676, 0.2695, 0.2384], ["Al", 0.0591, 0.6718, 0.3687], ["Al", 0.626, 0.8857, 0.7222], ["O", 0.3393, 0.3947, 0.9907], ["O", 0.8054, 0.478, 0.5397], ["Al", 0.2121, 0.7549, 0.2063], ["Al", 0.0182, 0.5554, 0.8032], ["Al", 0.5543, 0.9339, 0.4169], ["O", 0.1094, 0.8204, 0.3425], ["O", 0.1355, 0.0331, 0.252], ["Al", 0.3338, 0.5499, 0.3515], ["Al", 0.3161, 0.3281, 0.5298], ["Al", 0.148, 0.3607, 0.215], ["O", 0.387, 0.1058, 0.251], ["O", 0.7775, 0.5341, 0.1075], ["O", 0.9028, 0.9083, 0.265], ["Al", 0.2953, 0.9916, 0.3128], ["O", 0.7446, 0.3048, 0.7203], ["Al", 0.0863, 0.755, 0.6907], ["N", 0.8787, 0.0593, 0.8662], ["Al", 0.9894, 0.3337, 0.9981], ["O", 0.7777, 0.77, 0.063], ["Al", 0.9107, 0.2548, 0.2462], ["N", 0.9564, 0.1977, 0.098], ["O", 0.9216, 0.6438, 0.9008], ["N", 0.1575, 0.2937, 0.5809], ["Al", 0.1233, 0.5914, 0.0612], ["Al", 0.4402, 0.631, 0.0785], ["O", 0.0508, 0.2878, 0.3282], ["Al", 0.3896, 0.5967, 0.5883], ["Al", 0.7421, 0.8343, 0.5117], ["O", 0.6116, 0.0236, 0.2878], ["O", 0.2973, 0.3939, 0.7639], ["O", 0.8566, 0.7352, 0.4696], ["O", 0.5307, 0.7685, 0.7737], ["Al", 0.5302, 0.1054, 0.1776], ["O", 0.1463, 0.6069, 0.705], ["O", 0.9403, 0.6691, 0.6839], ["Al", 0.8616, 0.3611, 0.642], ["Al", 0.1051, 0.1121, 0.1187], ["O", 0.2495, 0.0252, 0.4708], ["O", 0.2008, 0.6302, 0.3089], ["O", 0.489, 0.5245, 0.6929], ["O", 0.062, 0.8476, 0.8206], ["Al", 0.7687, 0.9976, 0.2731], ["Al", 0.8383, 0.1105, 0.0173], ["Ga", 0.3791, 0.8204, 0.781], ["O", 0.7699, 0.8256, 0.6832], ["O", 0.4409, 0.6286, 0.2408], ["O", 0.7559, 0.004, 0.1085], ["O", 0.6359, 0.517, 0.339], ["Al", 0.559, 0.662, 0.3438], ["O", 0.5894, 0.867, 0.5638], ["O", 0.8979, 0.2456, 0.5354], ["Al", 0.4612, 0.3708, 0.7399], ["O", 0.9927, 0.4365, 0.6958], ["Al", 0.1333, 0.0141, 0.5792], ["N", 0.8161, 0.3838, 0.2729], ["O", 0.4545, 0.6284, 0.4534], ["Al", 0.4045, 0.8908, 0.0545], ["O", 0.2889, 0.4166, 0.261], ["O", 0.1355, 0.8566, 0.586], ["O", 0.5566, 0.3582, 0.8716], ["Al", 0.5468, 0.6175, 0.8132], ["O", 0.1107, 0.2922, 0.8959], ["Al", 0.7879, 0.1466, 0.4669], ["O", 0.6417, 0.7965, 0.3613], ["N", 0.4479, 0.257, 0.6248], ["Al", 0.9018, 0.5042, 0.1978], ["N", 0.2175, 0.2337, 0.1315], ["O", 0.0229, 0.0612, 0.4717], ["Al", 0.4938, 0.3682, 0.0192], ["O", 0.675, 0.2696, 0.4556], ["O", 0.5186, 0.9988, 0.0621], ["N", 0.0429, 0.4527, 0.1213], ["O", 0.3334, 0.7378, 0.6405], ["N", 0.5252, 0.277, 0.155], ["O", 0.0378, 0.5655, 0.4848], ["O", 0.139, 0.5388, 0.9133], ["O", 0.6662, 0.9225, 0.8821], ["Al", 0.0244, 0.0123, 0.8389], ["Al", 0.1801, 0.2485, 0.7489], ["Al", 0.5239, 0.2307, 0.4764], ["Al", 0.2901, 0.5032, 0.8808], ["O", 0.4029, 0.2883, 0.3976], ["Al", 0.721, 0.0681, 0.8362], ["O", 0.3042, 0.8819, 0.1795], ["N", 0.0764, 0.7536, 0.0929], ["Al", 0.6538, 0.8867, 0.0353], ["O", 0.9422, 0.6432, 0.2618], ["O", 0.5206, 0.0765, 0.4924], ["Ga", 0.3302, 0.8851, 0.5468], ["Al", 0.7248, 0.3264, 0.8706], ["Al", 0.8962, 0.6079, 0.5423], ["O", 0.3089, 0.176, 0.862], ["O", 0.6246, 0.0567, 0.7129], ["Al", 0.2492, 0.2657, 0.9776], ["O", 0.8612, 0.3839, 0.9267], ["O", 0.4005, 0.8851, 0.395]]}, "structure_after_r2scan": {"lattice_angstrom": [[11.001, -0.112, -0.153], [-0.112, 10.92, -0.12], [-0.153, -0.12, 11.262]], "sites_fractional": [["Ga", 0.9165, 0.7736, 0.16], ["O", 0.7575, 0.9861, 0.4765], ["N", 0.692, 0.5738, 0.8503], ["O", 0.2677, 0.6444, 0.0909], ["O", 0.7257, 0.2328, 0.9403], ["O", 0.8433, 0.1328, 0.315], ["O", 0.5133, 0.7698, 0.0462], ["Al", 0.0438, 0.2186, 0.473], ["N", 0.284, 0.4864, 0.5115], ["Ga", 0.6458, 0.4234, 0.1853], ["O", 0.5417, 0.5097, 0.0709], ["N", 0.3828, 0.9806, 0.6993], ["N", 0.2981, 0.8888, 0.915], ["N", 0.1424, 0.0796, 0.7339], ["Al", 0.8044, 0.7251, 0.8022], ["O", 0.3931, 0.6118, 0.8955], ["Al", 0.759, 0.6227, 0.9967], ["Al", 0.2875, 0.0379, 0.8189], ["Ga", 0.1391, 0.851, 0.9766], ["Al", 0.141, 0.479, 0.5976], ["O", 0.0928, 0.0173, 0.99], ["Al", 0.4953, 0.0922, 0.6523], ["Al", 0.7359, 0.4218, 0.4085], ["Al", 0.0392, 0.9611, 0.3415], ["Al", 0.3671, 0.2669, 0.2341], ["Al", 0.0492, 0.6799, 0.3861], ["Al", 0.6344, 0.882, 0.7227], ["O", 0.3273, 0.4089, 0.9817], ["O", 0.8039, 0.4805, 0.5441], ["Al", 0.2073, 0.7517, 0.2126], ["Al", 0.9701, 0.5349, 0.8322], ["Al", 0.5821, 0.9422, 0.4201], ["O", 0.1123, 0.8227, 0.3404], ["O", 0.1401, 0.0377, 0.2515], ["Al", 0.3299, 0.5525, 0.3547], ["Al", 0.3092, 0.3223, 0.5254], ["Al", 0.1507, 0.365, 0.2178], ["O", 0.3942, 0.1012, 0.2417], ["O", 0.7742, 0.5061, 0.0963], ["O", 0.9025, 0.9096, 0.262], ["Al", 0.3082, 0.9842, 0.3122], ["O", 0.7488, 0.3039, 0.7252], ["Al", 0.088, 0.7427, 0.7099], ["N", 0.8802, 0.0806, 0.8462], ["Al", 0.994, 0.3363, 0.9967], ["O", 0.7577, 0.7591, 0.092], ["Al", 0.9123, 0.2551, 0.2444], ["N", 0.9527, 0.2016, 0.0946], ["O", 0.898, 0.6582, 0.9234], ["N", 0.1512, 0.2912, 0.5769], ["Al", 0.117, 0.5908, 0.0622], ["Al", 0.4305, 0.6281, 0.0809], ["O", 0.054, 0.2863, 0.3279], ["Al", 0.3854, 0.5982, 0.5857], ["Al", 0.7661, 0.8251, 0.5051], ["O", 0.626, 0.0228, 0.2773], ["O", 0.2781, 0.3839, 0.7602], ["O", 0.8938, 0.7364, 0.474], ["O", 0.5305, 0.7691, 0.7799], ["Al", 0.5339, 0.1035, 0.168], ["O", 0.1768, 0.6025, 0.7179], ["O", 0.9376, 0.655, 0.7127], ["Al", 0.8634, 0.3576, 0.6347], ["Al", 0.1041, 0.1138, 0.1192], ["O", 0.2633, 0.999, 0.4731], ["O", 0.1912, 0.6272, 0.3157], ["O", 0.4758, 0.5236, 0.694], ["O", 0.0512, 0.8463, 0.8291], ["Al", 0.778, 0.0038, 0.2386], ["Al", 0.8352, 0.122, 0.9969], ["Ga", 0.3748, 0.8211, 0.7782], ["O", 0.7592, 0.795, 0.6619], ["O", 0.4374, 0.6362, 0.2424], ["O", 0.7611, 0.0068, 0.0822], ["O", 0.6341, 0.5176, 0.3336], ["Al", 0.5575, 0.6629, 0.3468], ["O", 0.5634, 0.8786, 0.5736], ["O", 0.893, 0.2378, 0.5322], ["Al", 0.4427, 0.3701, 0.7416], ["O", 0.9953, 0.4303, 0.6979], ["Al", 0.1465, 0.9948, 0.582], ["N", 0.8165, 0.3815, 0.2771], ["O", 0.4567, 0.6264, 0.4554], ["Al", 0.4025, 0.8872, 0.0505], ["O", 0.2972, 0.4193, 0.2597], ["O", 0.1057, 0.8421, 0.5978], ["O", 0.5452, 0.3634, 0.8661], ["Al", 0.5341, 0.614, 0.8181], ["O", 0.1079, 0.2836, 0.8954], ["Al", 0.7758, 0.1448, 0.4567], ["O", 0.6582, 0.788, 0.383], ["N", 0.4457, 0.2575, 0.6233], ["Al", 0.8986, 0.5001, 0.1981], ["N", 0.2184, 0.2382, 0.1309], ["O", 0.0353, 0.0547, 0.4729], ["Al", 0.4812, 0.3705, 0.0098], ["O", 0.6721, 0.2766, 0.4496], ["O", 0.5272, 0.9942, 0.0487], ["N", 0.041, 0.4516, 0.1245], ["O", 0.3373, 0.7462, 0.6276], ["N", 0.5251, 0.2796, 0.1485], ["O", 0.0419, 0.5657, 0.5003], ["O", 0.1133, 0.5403, 0.9139], ["O", 0.7186, 0.8506, 0.8746], ["Al", 0.0249, 0.0151, 0.8356], ["Al", 0.1574, 0.254, 0.74], ["Al", 0.5204, 0.2379, 0.4792], ["Al", 0.2616, 0.5194, 0.8551], ["O", 0.393, 0.2761, 0.3962], ["Al", 0.7465, 0.1551, 0.7959], ["O", 0.3049, 0.8783, 0.1769], ["N", 0.0722, 0.754, 0.0965], ["Al", 0.6566, 0.8753, 0.0207], ["O", 0.9364, 0.6412, 0.2659], ["O", 0.541, 0.0847, 0.4976], ["Ga", 0.3853, 0.8862, 0.5428], ["Al", 0.7194, 0.3896, 0.8672], ["Al", 0.9043, 0.609, 0.5622], ["O", 0.3348, 0.1703, 0.894], ["O", 0.6313, 0.056, 0.7354], ["Al", 0.249, 0.2682, 0.9775], ["O", 0.8876, 0.4121, 0.903], ["O", 0.4291, 0.8899, 0.3799]]}, "run_times": ["r²SCAN and HSE06 on the channel's crystal in our DFT code (4 atoms): 11 s on 16 vCPUs (Intel Xeon).", "melt, quench and vibrations of the glass with PET-MAD, 6 runs (123 atoms): 2,858 to 3,251 s each on 4 vCPUs (AMD EPYC).", "r²SCAN relaxation of the glass in our DFT code, 6 runs (123 atoms): 129 to 983 s each on 16 vCPUs (Intel Xeon).", "levels of the glass in our DFT code, once with HSE06 and twice with dielectric-dependent PBE0, 6 runs (123 atoms): 217 to 362 s each on 16 vCPUs (Intel Xeon).", "melt and quench of the insulator on the channel with PET-MAD, 10 runs (311 atoms): 717 to 1,972 s each on 16 vCPUs (AMD EPYC, Intel Xeon).", "r²SCAN relaxation of the stack in our DFT code, 10 runs (401 atoms): 360 to 924 s each on 16 vCPUs (Intel Xeon)."]}